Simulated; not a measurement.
{"formula": "MgHgSeS", "space_group": "R3m", "property": "phonon spectrum", "method": {"name": "harmonic phonons by finite displacements in r²SCAN+rVV10", "program": "The DFT code for the forces and phonopy 4.13 for the interpolation, with our own scripts for the force constants and sums", "known_error": "In our tests of r²SCAN on insulators without moments, the highest optical frequency at Γ, without any longitudinal shift, was typically 1.3% from the measured one (91 crystals) and the entropy at 298 K 1.2% (62), with nine in ten within about 6 and 4%, but one soft polar mode was 30% too low."}, "notes": ["The force constants are from frozen waves at 4 distinct wavevectors, on a superlattice that is at least 8 Å across.", "The LO–TO splitting is from Born charges and ε∞ found by perturbation theory with r²SCAN.", "The optical frequencies at Γ are without the shift of the longitudinal modes.", "The sums over the modes are given whether or not the crystal survives to each temperature, and leave out anharmonicity and thermal expansion.", "An instability between the calculated wavevectors could be missed, as could a weak one to a uniform strain.", "The Debye temperature is that of a Debye spectrum with the same mean frequency, and can lie far from the usual one, which rests on the sound waves.", "The dispersion's lines are in the reciprocal axes of the conventional cell, and run from Γ up to the wave that doubles the primitive cell. A point with * is interpolated, which is least sure for the lowest branches, and can make a real mode imaginary. At ζ = 0 the longitudinal modes have their shift for that direction. On a superlattice under 10 Å across, a low mode with * can be off by half or more, as one was in our test of HfVGe. Here the interpolation may well make the lowest modes too soft.", "Wavevectors q are in the reciprocal axes of the conventional cell.", "The values leave out spin–orbit coupling.", "The remaining notes are on the crystal's structure and ground state.", "Without spin–orbit coupling, a narrow gap in r²SCAN+rVV10 of a compound of Sb, Te, Hg or Tl can be too wide as well as too narrow."], "caution": "Some of these results are doubtful; see the notes after them.", "structure": {"cell": {"a": 4.172, "c": 20.421}, "sites": [["Mg", "3a", 0, 0, 0], ["Hg", "3a", 0, 0, 0.4888], ["Se", "3a", 0, 0, 0.8739], ["S", "3a", 0, 0, 0.3639]], "relaxed_in": "r²SCAN+rVV10", "starting_structure": "a calculated one from the Alexandria database"}, "values": {"has_imaginary_modes": null, "highest_frequency_cm-1": 348, "optical_frequencies_at_gamma_cm-1": [38, 38, 129, 146, 146, 251, 272, 318, 318], "highest_longitudinal_frequency_at_gamma_cm-1": 348, "frequencies_at_zone_boundary_cm-1": {"q = (0, 1/2, 1)": [11, 23, 47, 97, 137, 168, 187, 232, 249, 278, 309, 311], "q = (1/2, 0, 1/2)": [15, 36, 66, 106, 136, 167, 187, 231, 242, 290, 302, 310], "q = (0, 0, 3/2)": [18, 18, 52, 52, 66, 133, 145, 145, 248, 317, 317, 330]}, "dispersion_cm-1": {"(ζ, 0, 0)": {"ζ = 0": [0, 0, 0, 38, 42, 129, 146, 169, 251, 272, 318, 348], "ζ = 3/8*": [12, 33, 59, 95, 134, 165, 183, 213, 247, 273, 311, 321], "ζ = 3/4*": [16, 19, 58, 84, 126, 156, 159, 178, 243, 282, 314, 334], "ζ = 9/8*": [11, 33, 45, 56, 97, 130, 149, 157, 247, 305, 317, 332], "ζ = 3/2": [11, 23, 47, 97, 137, 168, 187, 232, 249, 278, 309, 311]}, "(ζ, ζ, 0)": {"ζ = 0": [0, 0, 0, 38, 42, 129, 146, 169, 251, 272, 318, 348], "ζ = 1/6*": [23, 30, 51, 99, 129, 162, 167, 183, 249, 267, 316, 332], "ζ = 1/4*": [26, 36, 56, 133, 145, 173, 182, 214, 244, 272, 303, 320], "ζ = 1/3*": [22, 41, 51, 137, 168, 180, 181, 233, 234, 278, 282, 324], "ζ = 1/2": [11, 23, 47, 97, 137, 168, 187, 232, 249, 278, 309, 311]}, "(0, 0, ζ)": {"ζ = 0": [0, 0, 0, 38, 38, 136, 146, 146, 257, 318, 318, 328], "ζ = 3/8*": [9, 9, 25, 40, 40, 136, 146, 146, 256, 318, 318, 328], "ζ = 3/4*": [14, 14, 45, 45, 47, 134, 146, 146, 252, 318, 318, 329], "ζ = 9/8*": [17, 17, 50, 50, 61, 133, 145, 145, 249, 318, 318, 330], "ζ = 3/2": [18, 18, 52, 52, 66, 133, 145, 145, 248, 317, 317, 330]}}, "density_of_states": {"bin_width_cm-1": 20, "percent_of_modes": [6, 11, 8, 2, 2, 3, 10, 5, 10, 6, 2, 4, 7, 6, 3, 10, 6, 0]}, "mean_frequency_cm-1": 169, "mean_frequency_by_element_cm-1": {"Mg": 241, "Hg": 60, "Se": 148, "S": 226}, "debye_temperature_of_the_mean_frequency_K": 324, "widest_gap_cm-1": 10, "branch_groups": [{"branches": 9, "range_cm-1": [0, 257], "kinetic_energy_percent": {"Hg": 33, "Se": 32, "S": 21, "Mg": 13}}, {"branches": 3, "range_cm-1": [267, 348], "kinetic_energy_percent": {"Mg": 61, "S": 36}}], "zero_point_energy_meV_per_atom": 31.4, "vibrational_free_energy_meV_per_atom": {"50 K": 29, "100 K": 23, "200 K": -2, "298 K": -38, "600 K": -188, "1000 K": -448}, "vibrational_entropy_J_per_K_mol_atoms": {"50 K": 8.8, "100 K": 17.0, "200 K": 30.0, "298 K": 38.9, "600 K": 55.7, "1000 K": 68.3}, "isochoric_heat_capacity_J_per_K_mol_atoms": {"50 K": 8.7, "100 K": 15.5, "200 K": 21.4, "298 K": 23.2, "600 K": 24.5, "1000 K": 24.8}, "isochoric_specific_heat_at_298_K_J_per_g_K": 0.276, "mean_on_site_force_constant_N_per_m": {"Mg": 94, "Hg": 80, "Se": 120, "S": 110}, "rms_displacement_along_one_axis_at_298_K_Å": null, "rms_displacement_along_one_axis_at_0_K_Å": null, "rms_displacement_by_axis_at_298_K_Å": null}, "ground_state": {"method": "r²SCAN+rVV10", "program": "dft", "energy_above_hull_meV_per_atom": 99, "magnetic_order": "none"}, "notes_on_the_results": {"notes": ["No mode is imaginary at the wavevectors that were calculated. Between them the interpolation dips to 5i cm⁻¹ in a few modes, which is probably its own error. Calculated directly at q = (0, 1/5, 2/5), where it gave 4i, the lowest mode is 16 cm⁻¹.", "The zone's boundary is listed only where a wave doubles the cell. The softest mode there has 82% of its kinetic energy on Hg and 18% on Se, and moves the atoms mostly perpendicular to c. Hg moves furthest.", "The displacements are unsettled and may be far off, and the sums at 50 to 200 K are less sure than the rest, since they rest on the longest waves, which the interpolation makes too soft.", "A mode at Γ or on the zone's boundary is too soft, beside the calculation's noise, to be sure of its frequency or that it's real."]}, "run_times": {"this_property": ["r²SCAN+rVV10 single point, 10 runs (4 atoms): from 16 s (512 k-points) to 45 s (500 k-points) on 4 vCPUs (AMD EPYC), summing to 5.1 min.", "r²SCAN+rVV10 single point, 28 runs: from 15 s (8 atoms, 256 k-points) to 46 s (20 atoms, 100 k-points) on 16 vCPUs (AMD EPYC), summing to 12 min.", "r²SCAN DFPT permittivity and Born charges with their ground state (4 atoms, 392 k-points, further k-points of its own for the field's response): 20 s on 16 vCPUs (AMD EPYC).", "phonopy, phonon spectrum and thermal properties from given force constants (4 atoms): 2 s on 4 vCPUs (Intel Xeon).", "phonopy, phonon density of states from given force constants (4 atoms): 3 s on 4 vCPUs (Intel Xeon).", "phonopy, phonon dispersion from given force constants (4 atoms): 3 s on 4 vCPUs (Intel Xeon).", "Together these used 3.5 vCPU-hours."]}}